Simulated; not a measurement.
{"formula": "Ba2MgSnS5", "space_group": "Cmc2_1", "property": "orbital make-up of the electronic states", "method": {"name": "r²SCAN+rVV10, with Löwdin's projections of the states", "program": "our DFT code", "known_error": "In our tests on 61 crystals, our DFT code and VASP agreed within 0.05 eV on a centre and 1 point on a share nine times in ten, but another choice of orbitals often changes a share by 10 to 60% of itself, and typically moves a centre by 0.1 eV, or by 0.3 for an early metal's d and 0.7 for a metal's p."}, "notes": ["Our DFT code projects the states on free atoms' orbitals, made orthogonal by Löwdin's method, and our own script averages over energy, so counts and shares are approximate.", "A shell's centre is the mean energy of the middle 80% of its filled states, over all its element's atoms, and its marks are the means around their 10% and 90% points. Its count includes its share of the bonds, so a formally empty shell has one too.", "Energies are from the valence-band top, and states are counted down to −17 eV. A shell may have gaps between its marks, so its centre is a mean and needn't be a level. Weight in a distant band can pull a mark far out, and the centre too.", "The shares of the highest filled and the lowest empty state are means over any states that are degenerate with them. Those within 0.3 eV can differ, since a flatter band nearby can outweigh that state.", "The rest of the states lies in shells that aren't named, such as most elements' outer s, or in no orbital, as between the atoms. Most metals' empty p shells aren't projected on, so their neighbours' counts and shares take in part of that weight.", "The empty d shell of Ba is projected on for the shares, and not for the counts.", "The d shell of Ba is wide enough to take in part of the neighbours' states, so its weight in the filled states can be too high.", "These states are calculated without spin–orbit coupling, which would split Ba 5p and Sn 5p."], "caution": "The crystal's structure or ground state is in some doubt; see the notes after the results.", "structure": {"cell": {"a": 3.997, "b": 18.593, "c": 12.55}, "sites": [["Ba", "4a", 0, 0.1267, 0], ["Ba", "4a", 0, 0.133, 0.3701], ["Mg", "4a", 0, 0.2245, 0.65], ["Sn", "4a", 0, 0.4377, 0.2373], ["S", "4a", 0, 0.0397, 0.6259], ["S", "4a", 0, 0.2941, 0.0266], ["S", "4a", 0, 0.3156, 0.2979], ["S", "4a", 0, 0.3535, 0.6817], ["S", "4a", 0, 0.4984, 0.4029]], "relaxed_in": "r²SCAN+rVV10", "starting_structure": "a calculated one from the Alexandria database"}, "values": {"filled_shells": {"Ba 5p": {"electrons_per_atom": 6.0, "centre_eV": -11.74, "lower_mark_eV": -12.6, "upper_mark_eV": -10.6}, "Sn 5s": {"electrons_per_atom": 1.2, "centre_eV": -8.65, "lower_mark_eV": -13.8, "upper_mark_eV": -6.1}, "Sn 5p": {"electrons_per_atom": 2.0, "centre_eV": null, "lower_mark_eV": null, "upper_mark_eV": -2.8}, "S 3p": {"electrons_per_atom": 5.1, "centre_eV": -1.77, "lower_mark_eV": -4.3, "upper_mark_eV": -0.4}}, "shares_within_0.3_eV_of_the_valence_band_top_percent": {"S 3p": 90, "Ba 5d": 6, "the rest": 3}, "shares_within_0.3_eV_of_the_conduction_band_bottom_percent": {"S 3p": 36, "Sn 5s": 30, "Sn 5p": 15, "Ba 5d": 4, "the rest": 15}, "shares_of_the_highest_filled_state_percent": {"S 3p": 92, "Ba 5d": 5, "the rest": 2}, "shares_of_the_lowest_empty_state_percent": {"S 3p": 32, "Sn 5s": 31, "Sn 5p": 14, "Ba 5d": 5, "the rest": 18}}, "ground_state": {"method": "r²SCAN+rVV10", "program": "our DFT code", "energy_above_hull_meV_per_atom": 72, "magnetic_order": "none"}, "notes_on_the_results": {"notes": ["Part of Sn 5p lies far down, among the s bands, which pull its lower mark down to −13.0 eV, and can pull its centre too, which comes out at −6.08 eV, so neither is given as a value.", "The highest energy at which Ba 5p holds most of the states is −11.14 eV, and the next band begins 0.50 eV above that.", "The remaining notes are on the crystal's structure and ground state.", "At its size, the gap in r²SCAN+rVV10 is typically 20 to 40% too narrow, by our tests, and can be under half the real one."]}, "run_times": {"this_property": ["Our DFT code, r²SCAN+rVV10 single point with density of states, 2 runs (18 atoms, 192 k-points, 980-point k-mesh for the density of states): 1.8 to 2.0 min each on 16 vCPUs (AMD EPYC).", "Of these, the runs added for the analysis of the shells (methods run: r²SCAN+rVV10) used 29 vCPU-minutes.", "Of these, the runs added for the analysis of the band edges (methods run: r²SCAN+rVV10) used 32 vCPU-minutes.", "A calculation may also rest on runs that weren't added for it."]}}